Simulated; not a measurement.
{"formula": "BaTeSe3", "space_group": "P2_1/m", "property": "relaxed structure and formation energy", "method": {"name": "r²SCAN+rVV10", "program": "dft"}, "notes": ["A learned potential took the relaxation's first steps, and DFT finished it. No distortion of lower symmetry was looked for, except any that an order of spins or orbitals brings, so the crystal may be unstable against one.", "The values with spin–orbit coupling rest on a further run, with no atom moved. All the others leave it out.", "The hull is built from a list of measured and predicted phases of these elements, in the same method. Most of those were relaxed by a learned potential and then loosely by DFT, which in a few left the potential's cell as it was.", "A label such as Se1 counts that element's sites, in the structure's order.", "The formation energy is relative to bcc Ba, trigonal Te and trigonal Se.", "Without spin–orbit coupling, a narrow gap in r²SCAN+rVV10 of a compound of Sb, Te, Hg or Tl can be too wide as well as too narrow."], "structure": {"cell": {"a": 6.071, "b": 7.195, "c": 7.576, "beta": 107.85}, "sites": [["Ba", "2e", 0.1831, 0.25, 0.2928], ["Te", "2e", 0.4667, 0.25, 0.8763], ["Se", "2e", 0.8636, 0.25, 0.8421], ["Se", "4f", 0.3055, 0.5242, 0.6727]], "relaxed_in": "r²SCAN+rVV10", "before_relaxation": {"source": "a calculated one from the Alexandria database", "space_group": "P2_1/m", "cell": {"a": 6.201, "b": 7.312, "c": 7.892, "beta": 110.63}, "sites": [["Ba", "2e", 0.1757, 0.25, 0.3031], ["Te", "2e", 0.4931, 0.25, 0.8779], ["Se", "2e", 0.885, 0.25, 0.8478], ["Se", "4f", 0.3205, 0.5262, 0.6783]]}}, "values": {"formation_energy_eV_per_atom": -0.998, "energy_above_hull_meV_per_atom": 35, "cohesive_energy_eV_per_atom": 3.57, "band_gap_eV": 0.95, "gap_is_direct": true, "least_direct_gap_eV": 0.95, "density_g_per_cm3": 5.29, "volume_Å3_per_atom": 31.5, "magnetic_order": "none", "formation_energy_with_spin_orbit_eV_per_atom": -0.994, "band_gap_with_spin_orbit_eV": 0.94, "least_direct_gap_with_spin_orbit_eV": 0.94, "dimensions_of_bonding": 3, "is_polar": false, "nearest_neighbours_Å": {"Te–Se": 2.5, "Ba–Se": 3.37}, "neighbours": {"Ba": "9 Se at 3.37 to 3.73 Å and 1 Te at 4.03 Å [1 more Te at 4.22 Å]", "Te": "3 Se (1 at 2.50 and 2 at 2.51 Å) and 1 Ba at 4.03 Å", "Se1": "1 Te at 2.50 Å and 3 Ba (1 at 3.37 and 2 at 3.73 Å)", "Se2": "1 Te at 2.51 Å and 3 Ba (1 at 3.38, 1 at 3.44 and 1 at 3.46 Å)"}, "lowest_mixture_of_other_formulas": [{"formula": "BaSe3", "space_group": "P-42_1m", "share_of_atoms": 0.8, "formation_energy_eV_per_atom": -1.266, "structure_is_from": "the Materials Project"}, {"formula": "Te", "share_of_atoms": 0.2}], "energy_above_that_mixture_meV_per_atom": 15}, "notes_on_the_results": {"notes": ["Through its 9 Se, Ba shares edges with 8 Ba and 3 Te, and corners with 2 Ba and 3 Te. Through its 3 Se, Te shares edges with 3 Ba, and corners with 3 Ba.", "The crystal lies 35 meV per atom above another structure of this formula, one built by analogy with a form of BaTeS₃, in space group Pnma. That structure has a formation energy of −1.033 eV per atom and 31.3 Å³ per atom, and is listed with 20 atoms in its primitive cell. On its own mesh of k-points, that structure's gap is 1.5 eV in r²SCAN+rVV10.", "No moments survive from a start with parallel spins.", "The band gap is direct, at the zone-boundary point k = (0.5, 0, 0). Here k is in the reciprocal axes of the conventional cell."], "on_the_method": {"known_error": "On compounds with a large volume per atom in our tests, it missed measured formation enthalpies by 0.06 eV per atom and volumes by 1.7% on average. Its competing phases and elements may have used any of our builds. Put on one zero, their energies agreed within 0.13 meV per atom in nine of ten, but about one magnetic run in fifty ended in another state."}}, "run_times": {"relaxation_and_ground_state": ["The learned potential PET-MAD, first guess at the structure, which DFT may not use (10 atoms): 18 s on 4 vCPUs (AMD EPYC).", "r²SCAN+rVV10 single point, 3 runs (10 atoms): from 7 s (24 k-points) to 18 s (120 k-points) on 4 vCPUs (AMD EPYC), summing to 41 s.", "r²SCAN+rVV10 relaxation (10 atoms, 30 k-points, 8 steps): 12 s on 16 vCPUs (AMD EPYC).", "r²SCAN+rVV10 single point with band energies (10 atoms, 30 k-points, bands at 75 k-points): 10 s on 16 vCPUs (AMD EPYC).", "r²SCAN+rVV10 single point with band energies (10 atoms, 30 k-points, bands at 31 k-points): 13 s on 4 vCPUs (AMD EPYC).", "r²SCAN+rVV10+SOC single point with band energies (10 atoms, 24 k-points, bands at 13 k-points): 11 s on 16 vCPUs (AMD EPYC).", "Together these used 14 vCPU-minutes."]}}